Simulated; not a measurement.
{"formula": "PbGa12O19", "space_group": "P6_3/mmc", "property": "effective masses", "method": {"name": "r²SCAN without spin–orbit coupling or phonons, as the bare bands' conductivity masses, averaged over each edge's carriers at 300 K", "program": "The DFT code and BoltzTraP2 26.3.1", "known_error": "We have no test on bands as narrow as its holes', whose masses depend strongly on the functional, and whose real carriers often hop as small polarons, while in our tests the electrons' masses of 12 semiconductors were 8% off HSE06's."}, "notes": ["A carrier's mass is the harmonic mean over directions.", "The distance to the next band is the least at one k-point, among the states within 0.1 eV of the edge.", "Spin–orbit coupling on its heavy atoms can change the masses markedly.", "Values are capped at 50 mₑ. A heavier mass is only rough, and the interpolation's noise can make it far too light.", "The remaining notes are on the crystal's structure and ground state.", "The gap in r²SCAN is typically 20 to 30% too narrow, by our tests."], "caution": "Some of these results are doubtful; see the notes after them.", "structure": {"cell": {"a": 5.803, "c": 22.8}, "sites": [["Pb", "2c", "1/3", "2/3", 0.25], ["Ga", "2a", 0, 0, 0], ["Ga", "2b", 0, 0, 0.25], ["Ga", "4f", "1/3", "2/3", 0.5273], ["Ga", "4f", "1/3", "2/3", 0.6899], ["Ga", "12k", 0.168, 0.336, 0.1094], ["O", "4e", 0, 0, 0.1501], ["O", "4f", "1/3", "2/3", 0.0552], ["O", "6h", 0.8174, 0.6348, 0.25], ["O", "12k", 0.1553, 0.3106, 0.5525], ["O", "12k", 0.4965, 0.993, 0.1495]], "relaxed_in": "r²SCAN", "starting_structure": "a calculated one from the Materials Cloud three-dimensional crystals database, as copied in the data set Massive Atomic Diversity"}, "values": {"electron_mass_mₑ": 0.39, "electron_masses_by_direction_mₑ": {"in the ab plane": 0.33, "along c": 0.61}, "electron_density_of_states_mass_mₑ": 0.4, "effective_density_of_conduction_states_at_300_K_per_cm3": 6.3e+18, "conduction_bottom_at": "Γ", "distance_to_the_next_conduction_band_eV": 0.02, "hole_mass_mₑ": 4.4, "hole_masses_by_direction_mₑ": {"in the ab plane": 2.9, "along c": "over 50"}, "hole_density_of_states_mass_mₑ": 5.6, "effective_density_of_valence_states_at_300_K_per_cm3": 3.3e+20, "valence_top_at": "Γ", "distance_to_the_next_valence_band_eV": 0.0}, "ground_state": {"method": "r²SCAN", "program": "dft", "energy_above_hull_meV_per_atom": 6, "magnetic_order": "none"}, "notes_on_the_results": {"notes": ["Holes, whose edge lies at Γ: 2.94 mₑ in the ab plane and 290 along c, with a harmonic mean of 4.38. Their density-of-states mass, with all bands and valleys, is 5.59 mₑ. At the edge's own wavevector, the next band lies 0.01 eV lower. Among the states within 0.1 eV of the edge, that vertical distance falls to zero.", "HSE06 puts the valence top at H, so the holes' masses may differ from these."]}, "run_times": {"this_property": ["r²SCAN single point with band energies, 6 runs (64 atoms, 16 k-points): from 16 s (bands at 16 k-points) to 5.6 min (bands at 320 k-points) on 16 vCPUs, summing to 11 min.", "BoltzTraP2, band interpolation and Boltzmann transport (64 atoms, 16 bands, 147 irreducible k-points): 10 s on 4 vCPUs (Intel Xeon).", "Together these used 2.9 vCPU-hours."]}}